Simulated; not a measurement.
{"formula": "CsCoF3", "space_group": "C2/m", "property": "Raman spectrum", "method": {"name": "harmonic modes at Γ, from force constants by displacements in r²SCAN+U", "program": "The DFT code, with our own scripts for the modes and their symmetries", "known_error": "In our tests on 11 magnets with a gap, ten of them with a U, half of 62 measured Raman lines were met within 1.2%, and nine in ten within 3.8%."}, "notes": ["Only a few kinds of bond are examined in naming a mode's motion, so it may also stretch others.", "Scattering by magnons is left out.", "The remaining notes are on the crystal's structure and ground state.", "In our tests on five chlorides and bromides, the gap in r²SCAN with a U was up to 1.5 eV too narrow. We have tested no fluoride, whose gap may be several eV too narrow.", "r²SCAN+U can choose the wrong magnetic order, or give one to a crystal that really has none.", "With a U, an order of the d orbitals can distort a crystal far more than it really does."], "structure": {"cell": {"a": 10.745, "b": 6.199, "c": 8.303, "beta": 115.33}, "sites": [["Cs", "2a", 0, 0, 0], ["Cs", "4i", 0.2129, 0, 0.64], ["Co", "2d", 0, 0.5, 0.5], ["Co", "4i", 0.3774, 0, 0.1335], ["F", "2b", 0, 0.5, 0], ["F", "4e", 0.25, 0.25, 0], ["F", "4i", 0.2964, 0, 0.3203], ["F", "8j", 0.0114, 0.2841, 0.3215]], "relaxed_in": "r²SCAN+U (U = 2.3 eV on Co)", "starting_structure": "a measured one from the Crystallography Open Database"}, "values": {"lines_allowed_by_symmetry": 15, "strongest_line_cm-1": null, "strongest_line_percent_of_area": null, "strongest_line_efficiency_1e-9_per_cm_per_sr": null, "total_efficiency_1e-9_per_cm_per_sr": null, "lines": [{"frequency_cm-1": 67, "symmetry": "Ag", "kinetic_energy_and_motion": "Cs 99%"}, {"frequency_cm-1": 73, "symmetry": "Bg", "kinetic_energy_and_motion": "Cs 98%"}, {"frequency_cm-1": 74, "symmetry": "Ag", "kinetic_energy_and_motion": "Cs 98%"}, {"frequency_cm-1": 137, "symmetry": "Bg", "kinetic_energy_and_motion": "F 100%"}, {"frequency_cm-1": 156, "symmetry": "Bg", "kinetic_energy_and_motion": "F 67%, Co 30%"}, {"frequency_cm-1": 158, "symmetry": "Ag", "kinetic_energy_and_motion": "F 66%, Co 31%"}, {"frequency_cm-1": 206, "symmetry": "Ag", "kinetic_energy_and_motion": "Co 77%, F 23%"}, {"frequency_cm-1": 216, "symmetry": "Bg", "kinetic_energy_and_motion": "F 99%; stretches Co–F"}, {"frequency_cm-1": 235, "symmetry": "Ag", "kinetic_energy_and_motion": "F 100%; stretches Co–F"}, {"frequency_cm-1": 246, "symmetry": "Ag", "kinetic_energy_and_motion": "F 54%, Co 46%"}, {"frequency_cm-1": 247, "symmetry": "Bg", "kinetic_energy_and_motion": "F 51%, Co 49%"}, {"frequency_cm-1": 319, "symmetry": "Ag", "kinetic_energy_and_motion": "F 78%, Co 22%; stretches Co–F"}, {"frequency_cm-1": 320, "symmetry": "Bg", "kinetic_energy_and_motion": "F 81%, Co 19%; stretches Co–F"}, {"frequency_cm-1": 375, "symmetry": "Ag", "kinetic_energy_and_motion": "F 78%, Co 22%; stretches Co–F"}, {"frequency_cm-1": 424, "symmetry": "Ag", "kinetic_energy_and_motion": "F 100%; stretches Co–F"}], "optical_modes_by_where_symmetry_allows_them": {"Raman": "9Ag + 6Bg", "infrared": "11Au + 16Bu"}}, "ground_state": {"method": "r²SCAN+U", "program": "dft", "energy_above_hull_meV_per_atom": 0, "magnetic_order": "antiferromagnetic"}, "notes_on_the_results": {"notes": ["The lines' areas aren't calculated. The DFT code gives a magnet's only in a GGA, and in PBEsol without a U this one has no gap, or almost none.", "A separate calculation of its harmonic spectrum, by frozen waves, found no imaginary mode at its own wavevectors.", "The remaining notes are on the crystal's structure and ground state.", "The crystal's structure is within 0.1 Å of space group R-3m.", "The crystal's relaxation began in space group R-3m with 15 atoms in the primitive cell, and didn't keep that symmetry."]}, "run_times": {"this_property": ["r²SCAN+U finite-difference Γ-point phonons with their ground state (30 atoms, 24 k-points, spin-polarised): 1.9 h on 16 vCPUs (AMD EPYC).", "PBEsol single point (30 atoms, 24 k-points, spin-polarised): 30 s on 4 vCPUs (Intel Xeon).", "Together these used 31 vCPU-hours."]}}